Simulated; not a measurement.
{"formula": "BaPrSn2S6", "space_group": "Pmc2_1", "property": "band gap", "method": {"name": "HSE06, without phonons or spin–orbit coupling, but for the values that name the coupling", "program": "our DFT code", "known_error": "In our tests on six semiconductors with 4f electrons in the core, HSE06's gap was narrower than the measured one, mostly an edge of absorption, by 0.35 eV on average and by up to 0.6."}, "notes": ["Real 4f levels can lie within the gap, and absorb light below it.", "The remaining notes are on the crystal's structure and ground state.", "Pr is calculated as trivalent, with its 4f electrons held in the core, so their moment and levels are left out. Its PAW file is pslibrary's, regenerated with an added f projector that was set by agreement with VASP.", "The ground state's values with spin–orbit coupling are our DFT code's without it, plus the changes that VASP finds in r²SCAN, since our DFT code can't add it with our PAW files that hold 4f electrons in the core."], "caution": "Some of these results are doubtful; see the notes after them.", "structure": {"cell": {"a": 4.037, "b": 20.239, "c": 12.05}, "sites": [["Ba", "2a", 0, 0.0796, 0], ["Ba", "2a", 0, 0.3639, 0.4368], ["Pr", "2a", 0, 0.1214, 0.365], ["Pr", "2a", 0, 0.4199, 0.0584], ["Sn", "2a", 0, 0.2514, 0.7757], ["Sn", "2b", 0.5, 0.0899, 0.6755], ["Sn", "2b", 0.5, 0.25, 0.1855], ["Sn", "2b", 0.5, 0.4231, 0.7349], ["S", "2a", 0, 0.015, 0.7403], ["S", "2a", 0, 0.1649, 0.6038], ["S", "2a", 0, 0.2584, 0.0655], ["S", "2a", 0, 0.4911, 0.7813], ["S", "2b", 0.5, 0.0423, 0.4796], ["S", "2b", 0.5, 0.1233, 0.1863], ["S", "2b", 0.5, 0.1592, 0.8472], ["S", "2b", 0.5, 0.2321, 0.3867], ["S", "2b", 0.5, 0.3176, 0.6357], ["S", "2b", 0.5, 0.3629, 0.915], ["S", "2b", 0.5, 0.3727, 0.2216], ["S", "2b", 0.5, 0.475, 0.5392]], "relaxed_in": "r²SCAN", "starting_structure": "a measured one from the Crystallography Open Database"}, "values": {"band_gap_eV": 0.97, "gap_type": "direct", "valence_top_at": "Γ", "conduction_bottom_at": "Γ", "least_direct_gap_eV": 0.97, "band_gap_with_spin_orbit_eV": 0.97, "least_direct_gap_with_spin_orbit_eV": 0.97}, "ground_state": {"method": "r²SCAN", "program": "our DFT code", "energy_above_hull_meV_per_atom": 0, "band_gap_eV": 0.56, "band_gap_with_spin_orbit_eV": 0.56, "magnetic_order_without_4f_moments": "none"}, "notes_on_the_results": {"notes": ["Spin–orbit coupling doesn't change the gap in VASP's r²SCAN on this structure, and so is taken not to change HSE06's. That is only an estimate. The least direct gap with it is estimated in the same way. The coupling can't be added in our DFT code, since our PAW files with 4f electrons in the core are only scalar-relativistic."]}, "run_times": {"this_property": ["Our DFT code, HSE06 single point with band energies (40 atoms, 6 k-points, bands at 4 k-points): 6.2 min on 32 vCPUs (AMD EPYC)."]}}